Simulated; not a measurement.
{"formula": "Mg6HfO8", "space_group": "Fm-3m", "property": "large polarons", "method": {"name": "r²SCAN, by Fröhlich's model and Feynman's solution of it, from the band masses, the Born charges and the vibrations at Γ", "program": "dft", "known_error": "In our tests on six simple semiconductors and halides, the electrons' coupling lay within 20% of the value that follows from measurements in five (listed by Devreese, arXiv:cond-mat/0004497) and was half of it in CuCl (whose measured phonon we took from memory), and holes, edges of d or f bands and compounds of Pb, Bi or Po weren't tested."}, "notes": ["Spin–orbit coupling is left out. Where an edge is made of the levels of Hf, other than s levels, it can change that carrier's mass severalfold, and the other values change with the mass.", "Masses are in electron masses, at the polar phonons' energy from each band edge, and α is the Fröhlich coupling. The model leaves out short-range forces, which can trap a carrier whatever its α.", "Here k is in the reciprocal vectors of the cell that is given.", "The remaining notes are on the crystal's structure and ground state.", "The gap in r²SCAN is typically 20 to 30% too narrow, by our tests."], "values": {"electron_frohlich_coupling": 1.86, "electron_polaron_binding_meV": 154, "electron_polaron_mass_m_e": 0.55, "hole_frohlich_coupling": null, "hole_polaron_binding_meV": null, "hole_polaron_mass_m_e": null, "mean_longitudinal_polar_phonon_meV": 81}, "structure": {"cell": {"a": 8.563}, "sites": [["Mg", "24d", 0, 0.25, 0.25], ["Hf", "4a", 0, 0, 0], ["O", "8c", 0.25, 0.25, 0.25], ["O", "24e", 0.2393, 0, 0]], "relaxed_in": "r²SCAN", "starting_structure": "a guess, made by putting other elements into a structure that a learned potential had relaxed, and scaling its cell"}, "ground_state": {"method": "r²SCAN", "program": "dft", "energy_above_hull_meV_per_atom": 120, "magnetic_order": "none"}, "notes_on_the_results": {"notes": ["ε∞ is 3.15 and ε₀ is 11.6, and 1/ε∞ − 1/ε₀, as a mean over directions, is 0.231. The longitudinal polar modes that screen most lie between 66 and 87 meV.", "Electrons, at Γ: the conductivity mass is 0.39, and α uses ⟨√m⟩² = 0.38. Summed over the polar modes, α is 1.86, and with a mean phonon of 81 meV the length √(ħ/2mω) is 11.1 Å. The polaron is bound by 154 meV, and its mass is 0.55.", "Holes, at a point near k = (0.33, 0.33, 0): the conductivity mass is 3.4, and α uses ⟨√m⟩² = 4.8. Summed over the polar modes, α is 6.57, and with a mean phonon of 81 meV the length √(ħ/2mω) is 3.1 Å. The polaron is bound by 604 meV, and its mass is 73. With the band's anisotropy, the coupling adds to the polaron's mass, to first order, as α = 9.29 would in a round band. By direction and band, the masses run from about 1.0 to 15 or more, so one mass stands for them only roughly. The polaron's binding and mass are unsure, since so strongly coupled a carrier may well trap itself and hop, which a large polaron's model doesn't describe. None of these numbers for the holes counts as a value, since in some directions their band turns back short of the energy at which its mass is fitted, so that the fitted masses jump from one direction to the next.", "Each band within 0.12 eV of an edge is calculated out to 0.4 Å⁻¹ from it, and interpolated smoothly between the calculated directions. The conductivity mass is from the carriers' mean squared speed in those bands, by Boltzmann's weights. Their kT is set to two fifths of the phonons' energy, so that a parabolic band's current would be carried at that energy.", "For the coupling and the range of masses, a band is taken as a parabola in each direction, which understates α and the polaron's mass where it flattens further out. Where it doesn't reach the phonons' energy, the parabola is fitted where it comes nearest to that, and is rough. In the coupling, a split-off band counts by its Boltzmann factor at 300 K, or is left out if it's over 0.04 eV away and flat in some direction. A polaron's mass is the conductivity mass times the factor that Feynman's whole solution gives for the ellipsoid that best fits its band."]}, "run_times": {"this_property": ["r²SCAN DFPT Γ-point phonons, permittivity and Born charges with their ground state (15 atoms, 4×4×4 k-mesh, further k-points of its own for the field's response): 26 s on 16 vCPUs (Intel Xeon).", "r²SCAN single point with band energies, 2 runs (15 atoms, 4×4×4 k-mesh): 6 s (bands at 1 k-point) and 7 s (bands at 49 k-points) on 4 vCPUs.", "r²SCAN single point with band energies (15 atoms, 4×4×4 k-mesh, bands at 99 k-points): 7 s on 16 vCPUs (Intel Xeon).", "Together these used 9.7 vCPU-minutes."]}}